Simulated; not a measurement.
{"formula": "Ba3SrAs3", "space_group": "P2_13", "property": "electric field gradients and quadrupole couplings", "method": {"name": "r²SCAN+rVV10", "program": "dft", "known_error": "In our tests on 74 crystals, none a known magnet or with a U, 83 quadrupole couplings lay typically 10% from the measured ones, but small ones can be far off, and in four salts with nearly degenerate d orbitals Fe's Mössbauer splittings were mostly 1.6 to 3 times too large."}, "notes": ["The gradients are for atoms at rest. Vzz is the tensor's principal value of largest size. A coupling is the size of eQVzz/h, for the isotope's tabulated quadrupole moment Q (Stone, IAEA, INDC(NDS)-0833, 2021). A site's number counts its element's sites in the structure's order.", "The gradients are those of the magnetic state, whose order, uneven filling of the orbitals or slight distortion can give a site a gradient or an asymmetry that the structure's symmetry forbids. Where it makes a site's atoms differ, the largest is given. An NQR line leaves out the hyperfine field of that order, which would split it."], "caution": "Some of these results are doubtful; see the notes after them.", "values": {"sites": {"Ba1": {"Vzz_1e21_V_per_m2": -7.18, "asymmetry": 0.0, "isotope": "137Ba", "quadrupole_coupling_size_MHz": 41.0, "highest_NQR_line_MHz": 20.5}, "Ba2": {"Vzz_1e21_V_per_m2": -5.07, "asymmetry": 0.0, "isotope": "137Ba", "quadrupole_coupling_size_MHz": 28.9, "highest_NQR_line_MHz": 14.5}, "Ba3": {"Vzz_1e21_V_per_m2": -7.94, "asymmetry": 0.0, "isotope": "137Ba", "quadrupole_coupling_size_MHz": 45.3, "highest_NQR_line_MHz": 22.6}, "Sr": {"Vzz_1e21_V_per_m2": -2.19, "asymmetry": 0.0, "isotope": "87Sr", "quadrupole_coupling_size_MHz": 16.1, "highest_NQR_line_MHz": 2.69}, "As": {"Vzz_1e21_V_per_m2": 2.95, "asymmetry": 0.82, "Vzz_axis": "at 58° to its shortest bond (to Sr)", "isotope": "75As", "quadrupole_coupling_size_MHz": 22.2, "highest_NQR_line_MHz": 12.3}}}, "structure": {"cell": {"a": 9.797}, "sites": [["Ba", "4a", 0.0718, 0.0718, 0.0718], ["Ba", "4a", 0.3199, 0.3199, 0.3199], ["Ba", "4a", 0.571, 0.571, 0.571], ["Sr", "4a", 0.8196, 0.8196, 0.8196], ["As", "12b", 0.0052, 0.7505, 0.12]], "relaxed_in": "r²SCAN+rVV10", "starting_structure": "a calculated one from the Alexandria database"}, "ground_state": {"method": "r²SCAN+rVV10", "program": "dft", "energy_above_hull_meV_per_atom": 56, "magnetic_order": "ferromagnetic", "kind_of_order_is_decided_in_this_method": false}, "notes_on_the_results": {"notes": ["By Löwdin's projections, As's p orbital along the axis of Vzz holds 1.30 electrons, and the two across it 1.31 each on average. These counts move charge from anions to cations, so they compare only between sites with like neighbours, and to about 0.03 electron. In our tests an imbalance of under 0.2 electron followed the gradient poorly.", "At Ba1, Ba2, Ba3 and Sr, a coarser mesh of k-points may change the gradient by up to a quarter, or by 0.04 × 10²¹ V/m² where it is small.", "Where the asymmetry is near 1, Vzz's sign and axis say little.", "The remaining notes are on the crystal's structure and ground state.", "The magnetic order is undecided, since the lowest states are too close to rank with confidence. DFT often gives a metal weak moments that the real one lacks, so this one's may not be real.", "The ground state's Fermi level lies about 0.4 eV below a gap of about 1.5 eV, with 4 holes between them for every 28 atoms."]}, "run_times": {"this_property": ["r²SCAN+rVV10 single point with electric field gradients, 2 runs (28 atoms, spin-polarised): 2.8 min (54 k-points) and 4.1 min (108 k-points) on 16 vCPUs (Intel Xeon).", "r²SCAN+rVV10 single point (28 atoms, 5×5×5 k-mesh, spin-polarised): 9.7 min on 16 vCPUs (Intel Xeon).", "Together these used 4.4 vCPU-hours."]}}